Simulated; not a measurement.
{"formula": "SnReF6", "space_group": "Fm-3m", "property": "effective masses", "method": {"name": "r²SCAN without spin–orbit coupling or phonons, as the bare bands' conductivity masses, averaged over each edge's carriers at 300 K", "program": "The DFT code and BoltzTraP2 26.3.1"}, "notes": ["The distance to the next band is the least at one k-point, among the states within 0.1 eV of the edge.", "The masses are averaged over magnetic domains.", "Spin–orbit coupling on its heavy atoms can change the masses markedly.", "The moments are held in their order, which a real crystal may have lost at 300 K. Another order, even of nearly the same energy, can halve or double a heavy mass.", "The remaining notes are on the crystal's structure and ground state.", "With spin–orbit coupling a gap in r²SCAN is usually too narrow, so it needn't be nearer the real one than the gap without.", "The magnetic orders were compared without spin–orbit coupling, which is strong on Re, and can change which is lowest.", "r²SCAN can choose the wrong magnetic order, or give one to a crystal that really has none."], "caution": "Some of these results are doubtful; see the notes after them.", "values": {"electron_mass_mₑ": 14, "electron_density_of_states_mass_mₑ": 9.7, "effective_density_of_conduction_states_at_300_K_per_cm3": 7.5e+20, "distance_to_the_next_conduction_band_of_its_spin_eV": 0.0, "hole_mass_mₑ": 34, "hole_density_of_states_mass_mₑ": 30, "effective_density_of_valence_states_at_300_K_per_cm3": 4.1e+21, "distance_to_the_next_valence_band_of_its_spin_eV": 0.0}, "structure": {"cell": {"a": 8.679}, "sites": [["Sn", "4a", 0, 0, 0], ["Re", "4b", 0.5, 0.5, 0.5], ["F", "24e", 0.2739, 0, 0]], "relaxed_in": "r²SCAN", "starting_structure": "a calculated one, made by putting other elements into a structure from the Materials Project or the Crystallography Open Database and relaxing it with the learned potential PET-OMat"}, "ground_state": {"method": "r²SCAN", "program": "dft", "energy_above_hull_meV_per_atom": 68, "magnetic_order": "antiferromagnetic"}, "notes_on_the_results": {"notes": ["The magnetic cell is twice as large as the crystal's primitive cell. That folds the bands, so the next band can be the same one, brought from another wavevector.", "The remaining notes are on the crystal's structure and ground state.", "Another structure of this formula, one built by analogy with a form of MnSnF₆, in space group R-3, lies 14 meV per atom below the crystal.", "Without a U, the gap in r²SCAN of a compound with moments on an open d shell can be several times too narrow."], "on_the_method": {"known_error": "We have no test on magnets or on bands as narrow as its electrons' and holes', whose masses depend strongly on the functional, and whose real carriers often hop as small polarons."}}, "run_times": {"this_property": ["r²SCAN single point with band energies, 4 runs (16 atoms, 108 k-points, spin-polarised): from 12 s (bands at 28 k-points) to 59 s (bands at 320 k-points) on 16 vCPUs (Intel Xeon), summing to 2.5 min.", "BoltzTraP2, band interpolation and Boltzmann transport (16 atoms, 12 bands, 76 irreducible k-points): 7 s on 4 vCPUs (AMD EPYC).", "Together these used 40 vCPU-minutes."]}}